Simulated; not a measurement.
{"formula": "Hf2FeCo2", "space_group": "Immm", "property": "magnetic ground state among collinear orders", "method": {"name": "r²SCAN", "program": "dft", "known_error": "On metals of V to Ni other than oxides and halides in our tests, it told rightly whether a magnet has a net moment or is an antiferromagnet in 82 of 96, made strong magnets' net moments 14% too large on average, and gave moments to 13 of 22 that have no magnetic order. Its competing phases and elements may have used any of our builds. Put on one zero, their energies agreed within 0.13 meV per atom in nine of ten, but about one magnetic run in fifty ended in another state."}, "notes": ["The moments are spins alone, and a site's is that within a sphere whose radius is about 0.4 of its atom's shortest bond.", "The values with spin–orbit coupling rest on a further run, with no atom moved and the spins started along c. All the others leave it out.", "r²SCAN puts the magnetic metals Cr, Fe and Co too low in energy beside many of their compounds, so one that has been made can seem unstable, most of all where that element is among its competing phases.", "Plain r²SCAN's moments in the antiferromagnetic metals that we tested were about right where the measured ones are large, but 1 to 2 μB too high where those are about 2 μB or less. Plain r²SCAN also gives moments, small or large, to many metals that have no magnetic order."], "caution": "Some of these results are doubtful; see the notes after them.", "values": {"magnetic_order": "antiferromagnetic", "kind_of_order_is_decided_in_this_method": true, "net_moment_μB_per_formula_unit": 0.0, "site_moments_μB": {"Hf": [0.03, -0.03], "Fe": [2.73, -2.73], "Co": [1.09, -1.09]}, "with_spin_orbit": {"sizes_of_spin_moments_μB": {"Fe": 2.73, "Co": 1.09}}, "without_it_on_the_same_k_points": {"sizes_of_spin_moments_μB": {"Fe": 2.73, "Co": 1.1}}, "list_of_orders": [{"order": "the ground state's order (spins opposed in none of the Co–Co pairs at 2.35 Å, none of the Fe–Fe pairs at 3.76 Å, all of the Co–Fe pairs at 4.12 Å, all of the Fe–Fe pairs at 5.06 Å and none at 5.11 Å)", "energy_meV_per_magnetic_atom": -10.4}, {"order": "spins opposed in all of the Co–Co pairs at 2.35 Å, none of the Fe–Fe pairs at 3.76 Å, half of the Co–Fe pairs at 4.12 Å, half of the Fe–Fe pairs at 5.06 Å and all at 5.11 Å", "energy_meV_per_magnetic_atom": -1.3}, {"order": "parallel spins", "energy_meV_per_magnetic_atom": 0}]}, "structure": {"cell": {"a": 3.842, "b": 5.14, "c": 7.673}, "sites": [["Hf", "4i", 0, 0, 0.2966], ["Fe", "2b", 0, 0.5, 0.5], ["Co", "4g", 0, 0.2635, 0]], "relaxed_in": "r²SCAN", "starting_structure": "a calculated one from the Alexandria database"}, "ground_state": {"method": "r²SCAN", "program": "dft", "energy_above_hull_meV_per_atom": 126}, "notes_on_the_results": {"notes": ["By their coarse meshes of k-points, the list's energies can be several meV off.", "Spins are parallel out to 3.84 Å, and opposed in all of the Co–Fe pairs at 4.02 Å and in none at 4.25 Å. The spins form alternating (001) layers, 3.8 Å apart.", "This is the lowest state found from 12 collinear starts. The list's distances and energies, per Fe or Co atom, are from rougher runs with fewer k-points, on the structure relaxed from parallel spins. With the two compared states relaxed and with the full k-points, this state lies 22 meV per Fe or Co atom below parallel spins. The list leaves out further states, from +92 up.", "This order ends lower than in the list, after a relaxation that strains the crystal by up to 2.8%."]}}